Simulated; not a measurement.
{"formula": "MgAg5Ga", "space_group": "P4/mmm", "property": "orbital make-up of the electronic states", "method": {"name": "r²SCAN, with Löwdin's projections of the states", "program": "our DFT code", "known_error": "In our tests on 61 crystals, our DFT code and VASP agreed within 0.05 eV on a centre and 1 point on a share nine times in ten, but another choice of orbitals often changes a share by 10 to 60% of itself, and typically moves a centre by 0.1 eV, or by 0.3 for an early metal's d and 0.7 for a metal's p."}, "notes": ["Our DFT code projects the states on free atoms' orbitals, made orthogonal by Löwdin's method, and our own script averages over energy, so counts and shares are approximate.", "A shell's centre is the mean energy of the middle 80% of its filled states, over all its element's atoms, and its marks are the means around their 10% and 90% points. Its count includes its share of the bonds, so a formally empty shell has one too.", "Energies are from the Fermi level, and states are counted down to −12 eV, or −17 for Ga 4s and Ga 4p. A shell may have gaps between its marks, so its centre is a mean and needn't be a level. Weight in a distant band can pull a mark far out, and the centre too.", "Densities of states are of both spins, and are converged to about 5%, except beside narrow peaks and in dips. Those at the Fermi level are averaged over about 0.1 eV, so beside a steep edge they take in its tail."], "caution": "Some of these results are doubtful; see the notes after them.", "structure": {"cell": {"a": 4.259, "c": 7.011}, "sites": [["Mg", "1a", 0, 0, 0], ["Ag", "1c", 0.5, 0.5, 0], ["Ag", "4i", 0, 0.5, 0.2809], ["Ga", "1d", 0.5, 0.5, 0.5]], "relaxed_in": "r²SCAN", "starting_structure": "a calculated one from the Alexandria database"}, "values": {"filled_shells": {"Ag 4d": {"electrons_per_atom": 9.8, "centre_eV": -5.17, "lower_mark_eV": -6.2, "upper_mark_eV": -4.1}, "Ga 4s": {"electrons_per_atom": 1.5, "centre_eV": -6.77, "lower_mark_eV": -8.9, "upper_mark_eV": -1.3}, "Ga 4p": {"electrons_per_atom": 2.8, "centre_eV": -3.15, "lower_mark_eV": -6.4, "upper_mark_eV": -0.5}}, "states_at_the_fermi_level_per_eV_per_atom": 0.3, "mean_states_per_eV_per_atom_in_ranges_from_the_fermi_level": {"−1.5 to 0 eV": 0.28, "−0.3 to 0 eV": 0.3, "0 to 0.3 eV": 0.33, "0 to 1.5 eV": 0.29}, "shares_at_the_fermi_level_percent": {"Ga 4p": 27, "Ag 4d": 11, "Ga 4s": 5, "the rest": 57}, "states_at_the_fermi_level_per_eV_per_atom_of_its_element": {"Ag 4d": 0.047, "Ga 4s": 0.11, "Ga 4p": 0.57}}, "ground_state": {"method": "r²SCAN", "program": "our DFT code", "energy_above_hull_meV_per_atom": 69, "magnetic_order": "none"}, "notes_on_the_results": {"notes": ["Within 1.5 eV of the Fermi level the density of states, per eV and atom and averaged over about 0.1 eV, is highest (0.33) at +0.25 eV. Within 1.5 eV of the Fermi level it is lowest (0.24) at the upper end of that range.", "The rest of the states lies in shells that aren't named, such as most elements' outer s, or in no orbital, as between the atoms. At the Fermi level it is so large that the named shells are a poor description. Most metals' empty p shells aren't projected on, so their neighbours' counts and shares take in part of that weight."]}, "run_times": {"this_property": ["Our DFT code, r²SCAN single point with density of states (7 atoms, 320 k-points, 2,560-point k-mesh for the density of states): 52 s on 4 vCPUs (Intel Xeon)."]}}